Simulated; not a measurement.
{"formula": "Al2SbAs", "space_group": "P-4m2", "property": "core-level shift in X-ray photoemission", "of": {"line": "Al 2p", "reference": "aluminium, in space group 225"}, "method": {"name": "r²SCAN without spin–orbit coupling, with a core electron taken out of one atom in a supercell of 32 atoms, and the valence electrons relaxed (ΔSCF). Our own script subtracts the reference crystal's result", "program": "VASP 6.6.1, with our DFT code and pydefect 0.10.1 for a charged supercell's images", "known_error": "In our tests on 31 lines of mostly covalent crystals with a gap and no oxygen or halogen, it missed the measured shifts by 0.3 eV on average, usually too high, and by about 0.9 in diamond, AlN and ZnS, while in ionic oxides most shifts were about 1 eV too high."}, "notes": ["The hole leaves the supercell charged. The screening part includes a correction of +0.24 eV for its periodic images, with the electrons' permittivity of 9.3 to 9.5 that our DFT code gives in r²SCAN.", "Counted from the valence band's top, as the known error's measurements of such crystals are too, a shift tells as much of that top as of the atom's charge. Counted from the Fermi level, as most spectra are, the line would lie higher by up to that top's real distance from the conduction band. The top is r²SCAN's, whose error differs between kinds of state, so a small shift between two crystals with unlike tops may be the functional's.", "If the valence band's top is mainly of the p states of Sb, spin–orbit coupling would raise it, and the shift with it, by tenths of an eV.", "A positive shift is a higher binding energy than the reference's. The initial-state part is from the level's depth in the ground state, and the screening part is positive where the hole is screened less well than in the reference. Satellites, vibrations and surfaces are left out.", "The level's depth is from the crystal's own cell, and the screening part from two runs of the supercell with the same settings, with the hole and without. There the hole's atom is a species of its own, and the others may have softer PAW files.", "The reference was calculated at its measured structure.", "The remaining notes are on the crystal's structure and ground state.", "Without spin–orbit coupling, a narrow gap in r²SCAN+rVV10 of a compound of Sb, Te, Hg or Tl can be too wide as well as too narrow.", "With spin–orbit coupling a gap in r²SCAN+rVV10 is usually too narrow, so it needn't be nearer the real one than the gap without."], "structure": {"cell": {"a": 4.177, "c": 5.92}, "sites": [["Al", "2g", 0, 0.5, 0.2692], ["Sb", "1a", 0, 0, 0], ["As", "1c", 0.5, 0.5, 0.5]], "relaxed_in": "r²SCAN+rVV10", "starting_structure": "an ordered model of a disordered alloy, made by putting other elements into a structure from the Materials Project or the Crystallography Open Database and relaxing it with the learned potential PET-OMat"}, "values": {"binding_energy_from_the_valence_band_top_eV": 72.9, "binding_energy_shift_eV": 0.2, "initial_state_part_eV": -0.29, "screening_part_eV": 0.49, "counted_from": "the valence band's top", "reference_counted_from": "the Fermi level"}, "ground_state": {"method": "r²SCAN+rVV10", "program": "our DFT code", "energy_above_hull_meV_per_atom": 37, "magnetic_order": "none"}, "run_times": {"this_property": ["Our DFT code, r²SCAN DFPT permittivity and Born charges with their ground state (4 atoms, 294 k-points, 2,025-point k-mesh for the density and further k-points of its own for the field's response): 77 s on 4 vCPUs (AMD EPYC).", "pydefect, image-charge correction: 3 s on 4 vCPUs (AMD EPYC).", "Its runs, timed or not, include those on its reference."]}}